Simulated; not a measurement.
{"formula": "CdTe", "space_group": "F-43m", "property": "point defect", "of": {"defect": "Cl on Te's site"}, "method": {"name": "r²SCAN+rVV10 supercell at one k-point, searched from several starting structures in PBEsol, corrected for its size, and set against HSE06's band edges, with the energies of the states that are stable or nearly so from a larger supercell of 128 atoms", "program": "VASP 6.6.1, with our DFT code for the band edges and the permittivity, and pydefect 0.10.1 for the correction", "known_error": "This sort of defect wasn't checked systematically, but donors' levels deeper than 0.1 eV were 0.4 eV from measured ones on average, and anion vacancies' 0.6 eV; formation energies were 0.5 eV off for Schottky and Frenkel pairs, nearly all in halides, and a like calculation of neutral oxygen vacancies was 0.8 eV off; those tests had no larger supercell."}, "notes": ["Charges from +1 to −1 were calculated, in a supercell of 54 atoms whose images lie 13.8 Å apart. There, at one mean-value k-point, away from Γ, VASP relaxed ten defect structures with PBEsol, and then, with r²SCAN+rVV10, the best at each charge that the defect held. A relaxation stops, often at its first step in the second functional, once it is predicted to gain under 4 meV more in the first or 8 meV in the second, and that gain is counted. One that runs out of steps may have up to 50 meV left. The size correction (after Kumagai and Oba) uses a static permittivity of 10.5.", "The remaining notes are on the crystal's structure and ground state.", "Without spin–orbit coupling, a narrow gap in r²SCAN+rVV10 of a compound of Sb, Te, Hg or Tl can be too wide as well as too narrow.", "With spin–orbit coupling a gap in r²SCAN+rVV10 is usually too narrow, so it needn't be nearer the real one than the gap without."], "structure": {"cell": {"a": 6.52}, "sites": [["Cd", "4a", 0, 0, 0], ["Te", "4c", 0.25, 0.25, 0.25]], "relaxed_in": "r²SCAN+rVV10", "starting_structure": "a measured one from the Crystallography Open Database"}, "values": {"host_band_gap_eV": 1.57, "stable_charges": [1, 0], "further_charges_may_be_stable": true, "transition_levels": [{"charges": "+1/0", "above_valence_band_eV": 1.56, "below_conduction_band_eV": 0.01, "kind": "shallow donor"}], "formation_energy_with_fermi_level_at_valence_band_top_eV": {"+1": -0.27, "0": 1.29, "-1": 2.91}, "formation_energy_with_fermi_level_in_mid_gap_eV": 0.51, "growth_for_these_energies": {"favours_the_defect": "most", "chemical_potentials_from_elements_at_0_K_eV": {"Cl": -2.14, "Te": -1.03}, "in_equilibrium_with": ["elemental Cd", "solid CdCl₂ from the Materials Project"]}}, "measured": ["Measured on CdTe (F-43m): defect level below the conduction band 27 meV (for Cl, donor, halogen on Te site, electron trap depth, transient EBC).", "Measured on CdTe (F-43m): defect level below the conduction band 27 meV (for Cl, donor, Cl on Te site, halogen-compensated semi-insulating, transient EBC drift mobility).", "Measured on CdTe (F-43m): defect level below the conduction band 28 meV (for Cl, donor, Cl on Te site, halogen-compensated semi-insulating, transient EBC drift mobility).", "Measured on CdTe (F-43m): defect level below the conduction band 28 meV (for Cl, donor, halogen on Te site, electron trap depth, transient EBC).", "Measured on CdTe (F-43m): defect level below the conduction band 0.014 eV (for Cl, donor on Te site)."], "ground_state": {"method": "r²SCAN+rVV10", "program": "our DFT code", "energy_above_hull_meV_per_atom": 0, "magnetic_order": "none"}, "notes_on_the_results": {"notes": ["Aligned by the mean electrostatic potential, HSE06's valence-band top lies 0.22 eV below r²SCAN+rVV10's, and its conduction-band bottom 0.19 eV above r²SCAN+rVV10's, whose gap is 1.17 eV with the supercell's settings. These values leave out spin–orbit coupling, which narrows the ground state's gap by 0.26 eV. Unless it is said below, a deep level stays put while those edges move, so its depth changes by that edge's shift.", "With r²SCAN+rVV10, VASP also relaxed the states that are stable or nearly so in a larger supercell, of 128 atoms whose images lie 18.4 Å apart, and corrected them likewise. That changed their energies by −0.01 eV at +1 and −0.04 eV at −1. The results include those changes, while the structures and any other state's energy are the first cell's. Counting from the valence-band top, the first cell alone gave (+1/0) shallow, about 0.013 eV from the conduction-band bottom by a hydrogen-like model.", "The level (+1/0) is shallow: no deeper state of its electron was found by a search that began in PBEsol, and a hydrogen-like model with a calculated band mass of 0.11 free-electron masses binds it by roughly 0.013 eV. No negative state was found to be stable in the gap (though the crossing (+1/−1) lies only 0.02 eV inside the conduction band).", "At a charge of +1, it has 4 Cd at 2.83 to 3.02 Å, where Te had 4 Cd at 2.82 Å.", "At a charge of −1 it or the atoms near it can rearrange, but the best such structure that was found misses being stable by 0.05 eV where it comes nearest: it has 2 Cd at 2.60 Å, where Te had 4 Cd at 2.82 Å, and lies 1.2 Å off the site, and one Cd atom has moved 1.2 Å off its site.", "At a charge of −1 each of the search's usual starting structures that settled in PBEsol left the extra electrons in its conduction band, which lies too low, or just below it, in an orbital that reaches far from the defect. In the perfect supercell, the best of nine other k-points puts the lowest empty level 0.73 eV higher than the usual one does. So four distorted starting structures were relaxed again at that k-point, whose total energies can't be set against the usual one's. The lowest structure that kept those electrons localised was relaxed in r²SCAN+rVV10 at the usual k-point, and kept them there too. Their orbital's largest share, 22%, is on one Cd. In that structure two Cd have closed up from 4.61 to 2.72 Å apart, and have 17% and 22% of the orbital.", "Cl₂ is taken as no richer than at 1000 K and 1 bar, and all else is at 0 K. With the Fermi level less than 0.27 eV above the valence-band top its energy is below zero, so it would form until it had pushed the Fermi level back.", "A DX centre isn't ruled out, since the search tried only a few distorted starting structures at a charge of −1. Only the nearest neighbours are listed, so longer bonds may be left out."]}, "run_times": {"this_property": ["Our DFT code, r²SCAN single point, 2 runs (2 atoms): 2 s (5×5×5 k-mesh) and 3 s (8×8×8 k-mesh) on 4 vCPUs (Intel Xeon 6975P-C).", "Our DFT code, r²SCAN single point with band energies, 3 runs (2 atoms): from 3 s (7×7×7 k-mesh, bands at 4 k-points) to 5 s (5×5×5 k-mesh, bands at 2 k-points) on 4 vCPUs, summing to 12 s.", "Our DFT code, HSE06 single point (2 atoms, 6×6×6 k-mesh): 4 s on 16 vCPUs (AMD EPYC).", "Our DFT code, r²SCAN DFPT Γ-point phonons, permittivity and Born charges with their ground state (2 atoms, 7×7×7 k-mesh, 10×10×10 k-mesh for the density and further k-points of its own for the field's response): 36 s on 4 vCPUs (AMD EPYC).", "pydefect, finite-size charge corrections, 12 runs: 2 to 3 s each on 4 vCPUs, summing to 27 s.", "Its runs, timed or not, include those on the perfect crystal, and any on an element, but not those behind its hull of competing phases."]}}